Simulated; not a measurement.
{"formula": "K4Ni(N3)6·2H2O", "space_group": "P-1", "property": "magnetic ground state among collinear orders", "method": {"name": "r²SCAN", "program": "dft", "known_error": "On insulators without a U in our tests, it told rightly whether a magnet has a net moment or is an antiferromagnet in 124 of 135, missed measured ordered moments by 0.4 μB on average, and gave an order to 9 of 22 that really have none. Its competing phases and elements may have used any of our builds. Put on one zero, their energies agreed within 0.13 meV per atom in nine of ten, but about one magnetic run in fifty ended in another state."}, "notes": ["The moments are spins alone, and a site's is that within a sphere whose radius is about 0.4 of its atom's shortest bond.", "r²SCAN makes azides too stable beside N₂. So an azide can seem stable though the real one would release energy by giving off N₂."], "caution": "Some of these results are doubtful; see the notes after them.", "structure": {"cell": {"a": 6.457, "b": 11.038, "c": 11.203, "alpha": 79.82, "beta": 89.09, "gamma": 83.57}, "sites": [["K", "2i", 0.1618, 0.01, 0.364], ["K", "2i", 0.2167, 0.9886, 0.8694], ["K", "2i", 0.2304, 0.5929, 0.0684], ["K", "2i", 0.2631, 0.4138, 0.429], ["Ni", "2i", 0.265, 0.4954, 0.7473], ["O", "2i", 0.2312, 0.9965, 0.1182], ["O", "2i", 0.2632, 0.0014, 0.6088], ["N", "2i", 0.0078, 0.6916, 0.8217], ["N", "2i", 0.0125, 0.4032, 0.2105], ["N", "2i", 0.0297, 0.7833, 0.8547], ["N", "2i", 0.0306, 0.2995, 0.7217], ["N", "2i", 0.019, 0.7903, 0.22], ["N", "2i", 0.0463, 0.7855, 0.5313], ["N", "2i", 0.0791, 0.3922, 0.6627], ["N", "2i", 0.1687, 0.6993, 0.5556], ["N", "2i", 0.2452, 0.3793, 0.9217], ["N", "2i", 0.2921, 0.6103, 0.5797], ["N", "2i", 0.3462, 0.2828, 0.9469], ["N", "2i", 0.4489, 0.1872, 0.9726], ["N", "2i", 0.4496, 0.6071, 0.8297], ["N", "2i", 0.4581, 0.2032, 0.276], ["N", "2i", 0.464, 0.6174, 0.2868], ["N", "2i", 0.4795, 0.7138, 0.3161], ["N", "2i", 0.4942, 0.703, 0.7764], ["N", "2i", 0.4924, 0.8088, 0.3454], ["H", "2i", 0.3061, 0.0673, 0.0869], ["H", "2i", 0.3356, 0.073, 0.6141], ["H", "2i", 0.3293, 0.9228, 0.1218], ["H", "2i", 0.3612, 0.9285, 0.6376]], "relaxed_in": "r²SCAN", "starting_structure": "a calculated one from the Materials Cloud three-dimensional crystals database, as copied in the data set Massive Atomic Diversity"}, "values": {"magnetic_order": "antiferromagnetic", "kind_of_order_is_decided_in_this_method": false, "net_moment_μB_per_formula_unit": 0.0, "site_moments_μB": {"Ni": [1.53, -1.53]}, "list_of_orders": [{"order": "spins opposed in all of the Ni–Ni pairs at 6.26 Å, all at 6.46 Å, all at 6.49 Å and all at 11.04 Å", "energy_meV_per_magnetic_atom": -0.2}, {"order": "spins opposed in all of the Ni–Ni pairs at 6.26 Å, all at 6.46 Å, all at 6.49 Å and none at 11.04 Å", "energy_meV_per_magnetic_atom": -0.2}, {"order": "spins opposed in none of the Ni–Ni pairs at 6.26 Å, all at 6.46 Å, all at 6.49 Å and none at 11.04 Å", "energy_meV_per_magnetic_atom": -0.2}, {"order": "spins opposed in all of the Ni–Ni pairs at 6.26 Å, none at 6.46 Å, all at 6.49 Å and all at 11.04 Å", "energy_meV_per_magnetic_atom": -0.2}, {"order": "the ground state's order (spins opposed in all of the Ni–Ni pairs at 6.26 Å, none at 6.46 Å, all at 6.49 Å and none at 11.04 Å)", "energy_meV_per_magnetic_atom": -0.1}, {"order": "parallel spins", "energy_meV_per_magnetic_atom": 0}]}, "ground_state": {"method": "r²SCAN", "program": "dft", "energy_above_hull_meV_per_atom": 188}, "notes_on_the_results": {"notes": ["By their coarse meshes of k-points, the list's energies can be several meV off.", "The lowest orders that were compared lie within 1 meV per magnetic atom of each other, so in this method the crystal would order only below about 10 K, if at all, unless other pairs of spins couple more strongly.", "The magnetic order is undecided, since the lowest states are too close to rank with confidence. One of them has a net moment of 2.0 μB per formula unit, and the values are for another. Spins are opposed in all of the Ni–Ni pairs at 6.26 Å and in none at 6.46 Å. The spins form alternating (001) layers, 5.6 Å apart. With its spins parallel, the net moment is 2.00 μB per formula unit, which counts the spin outside the spheres too.", "This is the lowest state found from 17 collinear starts. The list's distances and energies, per Ni, are from rougher runs with fewer k-points, on the structure relaxed from parallel spins. With the full k-points, and relaxed only where that promised a gain, this state lies 0.1 meV per Ni below parallel spins. Relaxing this order promised next to no gain, so its structure is the one to which the parallel start relaxed. The gap depends on the order: in r²SCAN and on the same k-points, another state, with a net moment of 2.0 μB per formula unit, has a gap that is 0.05 eV narrower. The list leaves out further states, from −0.2 up.", "Without a U, the gap in r²SCAN of a compound with moments on an open d shell can be several times too narrow."]}}